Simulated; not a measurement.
{"formula": "Nb5Rh4Cu", "space_group": "P4/mmm", "property": "optical response and colour of a metal", "method": {"name": "r²SCAN", "program": "dft", "known_error": "In our tests on 21 metals, its reflectance near 633 nm missed the measured one by 4 percentage points in the median, but by 19 to 28 in copper, TiN and AuAl₂, and in an earlier test by 38 in VN."}, "notes": ["The spectrum is that of independent particles, without local fields or spin–orbit coupling. The free electrons' damping isn't calculated, but taken as 0.1 eV. The transitions between bands are smeared by 0.1 eV, and their lifetimes, which would smooth peaks and dips, are left out.", "A reflectance is a flat surface's at normal incidence, and the colour is that of its mirror reflection in daylight. They and ε are means over polarisations. The film is free-standing and has that mean ε, and the sunlight is AM1.5G. The sphere is far smaller than the wavelength, and a value for a range is a mean over photon energy.", "The lowest plasmon is taken as the first energy at which ε₁ rises through zero with an ε₂ under 2, or under 5 if that zero is sharp. The strongest peak of energy loss can lie far higher. Over 8 eV ε₁ often grazes zero, so the plasmon can be many eV wide, and another zero could have counted. Its energy hasn't been tested against measurement."], "structure": {"cell": {"a": 2.838, "c": 19.236}, "sites": [["Nb", "1a", 0, 0, 0], ["Nb", "2g", 0, 0, 0.201], ["Nb", "2g", 0, 0, 0.4011], ["Rh", "2h", 0.5, 0.5, 0.1], ["Rh", "2h", 0.5, 0.5, 0.3011], ["Cu", "1d", 0.5, 0.5, 0.5]], "relaxed_in": "r²SCAN", "starting_structure": "a calculated one from the Alexandria database"}, "values": {"unscreened_plasma_energy_of_free_electrons_eV": 6.05, "least_unscreened_plasma_energy_over_polarisations_eV": 4.89, "polarisation_of_plasmon_and_onset": "across c", "lowest_plasmon_eV": 10.26, "interband_onset_eV": null, "reflectance_percent": {"450 nm": 58, "550 nm": 63, "633 nm": 61, "650 nm": 60}, "permittivity_at_633_nm": {"ε1": -1.0, "ε2": 31}, "interband_ε2": {"0.5 eV": 109, "0.75 eV": 54, "1 eV": 30, "1.25 eV": 24, "1.5 eV": 24, "2 eV": 31, "3 eV": 20, "5 eV": 14}, "plasmonic_quality_−ε1/ε2_at_633_nm": 0.03, "colour_CIELAB": {"L*": 83, "a*": -2, "b*": 3, "C*": 3}, "sunlight_absorbed_by_an_opaque_piece_percent": 33, "daylight_through_a_10_nm_film_percent": 14, "width_of_hyperbolic_range_eV": 0.0, "absorption_of_a_small_sphere_in_water_um2_per_um3": {"400 to 700 nm": 11, "700 to 1350 nm": 4.6}, "mean_interband_ε2_from_800_to_2500_nm": 41}, "ground_state": {"method": "r²SCAN", "program": "dft", "energy_above_hull_meV_per_atom": 50, "magnetic_order": "none"}, "notes_on_the_results": {"notes": ["The free electrons' plasma energy is 6.05 eV (6.6 across c and 4.9 along c). The plasmon is given for light polarised across c, where the crystal conducts best. With the transitions between bands, the lowest plasmon lies at 10.26 eV, where that polarisation's ε₁ rises through zero and ε₂, with the free electrons' part, is 1.7.", "Up to 8 eV, the mean ε₂ of the transitions between bands has a local peak of 31 at 2.0 eV. For light polarised across c, the ε₂ of the transitions between bands is already over 1 at 0.3 eV, the lowest energy that is looked at, so no onset is given. A clear window, in which it stays under 1 just above the plasmon, is looked for only where the plasmon lies under 5 eV.", "At 633 nm, by axis, ε is −2.5 + 35i across c and 1.9 + 23i along c. Depending on the polarisation, it reflects 63% across c and 55% along c, a contrast of 9 points by the unrounded values.", "The absorption of a small sphere of it in water has no strong, clear peak between 0.5 and 5 eV, but rises to 40 μm² per μm³ by 5 eV. The sphere's plasmon needs ε₁ near −3.5 and a small ε₂.", "From 2.58 eV to 4.26 eV, ε₁ is negative for one polarisation and positive for another, and that is the widest of several such stretches. But to count as hyperbolic it has to be larger in size than ε₂ in both, and no such range is 0.05 eV wide. Within that stretch it comes nearest at 3.44 eV, where ε is −6.4 + 16i across c and 3.3 + 16i along c."]}, "run_times": {"this_property": ["r²SCAN single point with independent-particle optics (10 atoms, 484 k-points, 242-point k-mesh for the optics, 173 bands, k·p interpolation between the k-points): 1.7 min on 4 vCPUs (AMD EPYC)."]}}